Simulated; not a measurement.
{"formula": "Ba2Cu(PO4)2", "space_group": "C2/m", "property": "electronic permittivity and Born charges", "method": {"name": "HSE06 perturbation theory, with the ions held, on the structure from r²SCAN, in its magnetic order and averaged over that order's domains", "program": "dft", "known_error": "In our tests of HSE06 on 15 magnetic insulators, beside four in which it gave no value or didn't finish, the electronic permittivity was typically 6% from the measured one, and no crystal's mean error was much over 10%, except in two compounds of Eu, whose values were 20 and 51% too high."}, "notes": ["The indices and the reflectance, at normal incidence, hold well below the gap and above the vibrations, and the polarisability is by Clausius and Mossotti's relation. A single permittivity is a mean over directions, and the single index and the reflectance follow from the mean electronic permittivity. The principal indices are listed lowest first, and the birefringence is their spread.", "Tensors have x along a and y in the plane of a and b, and a Born tensor is that of the atom at its site's listed position, with a row for each direction of the field. An element's sites are numbered in the structure's order.", "The structure's stability wasn't tested in HSE06.", "The remaining notes are on the crystal's structure and ground state.", "r²SCAN can choose the wrong magnetic order, or give one to a crystal that really has none."], "caution": "The crystal's structure or ground state is in some doubt; see the notes after the results.", "structure": {"cell": {"a": 12.2, "b": 5.142, "c": 6.896, "beta": 105.62}, "sites": [["Ba", "4i", 0.3262, 0, 0.2855], ["Cu", "2a", 0, 0, 0], ["P", "4i", 0.3673, 0, 0.7987], ["O", "4i", 0.2456, 0, 0.6581], ["O", "4i", 0.4539, 0, 0.6769], ["O", "8j", 0.1215, 0.2561, 0.0622]], "relaxed_in": "r²SCAN", "starting_structure": "a calculated one from the Open Quantum Materials Database"}, "values": {"electronic_permittivity": 2.67, "refractive_index": 1.63, "principal_refractive_indices": [1.595, 1.647, 1.659], "birefringence": 0.065, "reflectance_below_the_gap": 0.058, "electronic_polarisability_Å3_per_formula_unit": 17.8, "electronic_permittivity_tensor": [[2.68, 0, 0.07], [0, 2.75, 0], [0.07, 0, 2.58]], "born_charges_e": [{"site": "Ba", "mean": 2.64, "tensor": [[2.83, 0, -0.03], [0, 2.35, 0], [-0.07, 0, 2.73]]}, {"site": "Cu", "mean": 1.92, "tensor": [[2.0, 0, 0.51], [0, 2.82, 0], [0.68, 0, 0.95]]}, {"site": "P", "mean": 3.29, "tensor": [[2.94, 0, 0.2], [0, 3.6, 0], [-0.16, 0, 3.33]]}, {"site": "O1", "mean": -1.74, "tensor": [[-1.79, 0, -0.43], [0, -1.76, 0], [-0.32, 0, -1.68]]}, {"site": "O2", "mean": -1.68, "tensor": [[-2.25, 0, 0.28], [0, -0.97, 0], [0.38, 0, -1.83]]}, {"site": "O3", "mean": -1.73, "tensor": [[-1.36, -0.17, -0.14], [-0.17, -2.32, -0.57], [-0.08, -0.51, -1.52]]}]}, "ground_state": {"method": "r²SCAN", "program": "dft", "energy_above_hull_meV_per_atom": 0, "magnetic_order": "antiferromagnetic"}, "notes_on_the_results": {"notes": ["The remaining notes are on the crystal's structure and ground state.", "The crystal's relaxation began in space group P-1 with 13 atoms in the primitive cell, and ended within 0.03 Å of the higher symmetry of space group C2/m.", "Without a U, the gap in r²SCAN of a compound with moments on an open d shell can be several times too narrow."]}, "run_times": {"this_property": ["HSE06 single point (26 atoms, 12 k-points, spin-polarised): 51 s on 16 vCPUs (Intel Xeon).", "HSE06 DFPT permittivity and Born charges with their ground state (26 atoms, 12 k-points, further k-points of its own for the field's response, spin-polarised): 9.2 min on 32 vCPUs (Intel Xeon).", "Together these used 5.2 vCPU-hours."]}}